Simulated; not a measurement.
{"formula": "Rb3PrBi2Se6", "space_group": "C2/m", "property": "relaxed structure and formation energy", "method": {"name": "r²SCAN+rVV10", "program": "Our DFT code, and our DFT code for spin–orbit coupling"}, "notes": ["A learned potential took the relaxation's first steps, and DFT finished it. No distortion of lower symmetry was looked for, except any that an order of spins or orbitals brings, so the crystal may be unstable against one.", "The values with spin–orbit coupling rest on a further run, with no atom moved. All the others leave it out. In our tests on four compounds of Pb, formation energies lay 0.12 eV per atom below measured enthalpies on average without the coupling, and 0.03 below with it.", "The hull is built from a list of measured and predicted phases of these elements, in the same method. Most of those were relaxed by a learned potential and then loosely by DFT, which in a few left the potential's cell as it was.", "A label such as Rb1 counts that element's sites, in the structure's order.", "The formation energy is relative to bcc Rb, double hcp Pr, rhombohedral Bi and trigonal Se.", "Our list of phases has no other structure of this formula, so none was compared.", "Pr is calculated as trivalent, with its 4f electrons held in the core, so their moment and levels are left out. Its PAW file is pslibrary's, regenerated with an added f projector that was set by agreement with VASP.", "Without spin–orbit coupling, the gap in r²SCAN+rVV10 of a compound of Pb, Bi or Po can be far wider than the real one, as it is in PbTe and Bi₂Te₃.", "With spin–orbit coupling a gap in r²SCAN+rVV10 is usually too narrow, so it needn't be nearer the real one than the gap without."], "structure": {"cell": {"a": 7.482, "b": 12.961, "c": 8.308, "beta": 107.48}, "sites": [["Rb", "2a", 0, 0, 0], ["Rb", "4g", 0, 0.3334, 0], ["Pr", "2d", 0, 0.5, 0.5], ["Bi", "4h", 0, 0.1667, 0.5], ["Se", "4i", 0.2315, 0, 0.7049], ["Se", "8j", 0.2368, 0.3316, 0.7051]], "relaxed_in": "r²SCAN+rVV10", "before_relaxation": {"source": "a calculated one from the Alexandria database", "space_group": "C2/m", "cell": {"a": 7.582, "b": 13.132, "c": 8.418, "beta": 107.47}, "sites": [["Rb", "2a", 0, 0, 0], ["Rb", "4g", 0, 0.3326, 0], ["Pr", "2d", 0, 0.5, 0.5], ["Bi", "4h", 0, 0.1666, 0.5], ["Se", "4i", 0.2315, 0, 0.7024], ["Se", "8j", 0.2354, 0.332, 0.7022]]}}, "values": {"formation_energy_eV_per_atom": -1.282, "energy_above_hull_meV_per_atom": 1, "band_gap_eV": 2.29, "gap_is_direct": false, "least_direct_gap_eV": 2.33, "density_g_per_cm3": 5.57, "volume_Å3_per_atom": 32.02, "magnetic_order_without_4f_moments": "none", "formation_energy_with_spin_orbit_eV_per_atom": -1.23, "band_gap_with_spin_orbit_eV": 1.71, "least_direct_gap_with_spin_orbit_eV": 1.76, "dimensions_of_bonding": 3, "is_polar": false, "nearest_neighbours_Å": {"Bi–Se": 2.97, "Pr–Se": 3.0, "Rb–Se": 3.4}, "neighbours": {"Rb1": "6 Se (2 at 3.40 and 4 at 3.43 Å) [RbSe₆ octahedron, angles 78 to 102°]", "Rb2": "6 Se (2 at 3.40 and 4 at 3.43 Å) [RbSe₆ octahedron, angles 78 to 102°]", "Pr": "6 Se at 3.00 Å [PrSe₆ octahedron, angles 87 to 93°]", "Bi": "6 Se at 2.97 Å [BiSe₆ octahedron, angles 86 to 93°]", "Se1": "2 Bi at 2.97 Å, 1 Pr at 3.00 Å and 3 Rb (1 at 3.40 and 2 at 3.43 Å)", "Se2": "2 Bi at 2.97 Å, 1 Pr at 3.00 Å and 3 Rb (1 at 3.40 and 2 at 3.43 Å)"}, "lowest_mixture_of_other_formulas": [{"formula": "RbBiSe2", "space_group": "R-3m", "share_of_atoms": 0.667, "formation_energy_eV_per_atom": -0.917, "structure_is_by_analogy": true}, {"formula": "RbPrSe2", "space_group": "R-3m", "share_of_atoms": 0.333, "formation_energy_eV_per_atom": -2.016, "structure_is_from": "the Materials Project"}], "energy_above_that_mixture_meV_per_atom": 1}, "notes_on_the_results": {"notes": ["Through its 6 Se, Pr shares edges with 6 Bi. Through its 6 Se, Bi shares edges with 3 Pr and 3 Bi. That count leaves out Rb.", "Formation energies here have false steps from one lanthanide to the next. The energy above the hull mostly cancels these steps. These calculations overstate the lanthanides' contraction. In our r²SCAN tests against measured cells, insulators' volumes were typically 2% too large with Pr or Nd and 1 to 2% too small with Dy to Tm, against 0.5% too large with Y, La or Lu.", "No moments survive from a start with parallel spins.", "The band gap is indirect, from the zone-boundary point k = (0, 1, 0.5) to the zone-boundary point k = (0, 0, 0.5). The least direct gap lies at the zone-boundary point k = (0, 0, 0.5). Here k is in the reciprocal axes of the conventional cell.", "The earlier builds can't add it with PAW files that hold 4f electrons in the core. The two runs' gaps are 1.71 eV with the coupling and 2.29 eV without it, and the gap that is given adds that change to the ground state's own."], "on_the_method": {"known_error": "On compounds with a large volume per atom in our tests, it missed measured formation enthalpies by 0.06 eV per atom and volumes by 1.7% on average. Its competing phases and elements may have used any of our builds. Put on one zero, their energies agreed within 0.13 meV per atom in nine of ten, but about one magnetic run in fifty ended in another state."}}, "run_times": {"relaxation_and_ground_state": ["The learned potential PET-OMat, first guess at the structure, which DFT may not use (12 atoms): 9 s on 4 vCPUs (Intel Xeon).", "Our DFT code, r²SCAN+rVV10 single point (12 atoms, 3×3×3 k-mesh, spin-polarised): 37 s on 4 vCPUs (Intel Xeon).", "Our DFT code, r²SCAN+rVV10 single point (12 atoms, 100 k-points): 11 s on 16 vCPUs (Intel Xeon).", "Our DFT code, r²SCAN+rVV10 relaxation (12 atoms, 3×3×3 k-mesh, 5 steps): 13 s on 16 vCPUs (Intel Xeon).", "Our DFT code, r²SCAN+rVV10 single point with band energies, 2 runs (12 atoms, 3×3×3 k-mesh): 12 s (bands at 77 k-points) and 21 s (bands at 57 k-points) on 16 vCPUs.", "Our DFT code, r²SCAN+rVV10 single point with band energies (12 atoms, 3×3×3 k-mesh, bands at 20 k-points): 36 s on 4 vCPUs (Intel Xeon).", "Our DFT code, r²SCAN+rVV10 single point with band energies (12 atoms, 3×3×3 k-mesh, bands at 11 k-points): 16 s on 4 vCPUs (Intel Xeon).", "Our DFT code, r²SCAN+rVV10+SOC single point with band energies (12 atoms, 3×3×3 k-mesh, bands at 11 k-points, with a search for the band edges over many further k-points): 3.1 min on 4 vCPUs (Intel Xeon).", "Together these used 34 vCPU-minutes."]}}